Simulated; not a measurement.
{"formula": "Ta5Nb2W", "space_group": "Pbam", "property": "orbital make-up of the electronic states", "method": {"name": "r²SCAN, with Löwdin's projections of the states", "program": "our DFT code", "known_error": "In our tests on 61 crystals, our DFT code and VASP agreed within 0.05 eV on a centre and 1 point on a share nine times in ten, but another choice of orbitals often changes a share by 10 to 60% of itself, and typically moves a centre by 0.1 eV, or by 0.3 for an early metal's d and 0.7 for a metal's p."}, "notes": ["Our DFT code projects the states on free atoms' orbitals, made orthogonal by Löwdin's method, and our own script averages over energy, so counts and shares are approximate.", "A shell's centre is the mean energy of the middle 80% of its filled states, over all its element's atoms, and its marks are the means around their 10% and 90% points. Its count includes its share of the bonds, so a formally empty shell has one too.", "Energies are from the Fermi level, and states are counted down to −17 eV. A shell may have gaps between its marks, so its centre is a mean and needn't be a level. Weight in a distant band can pull a mark far out, and the centre too.", "Densities of states are of both spins, and are converged to about 5%, except beside narrow peaks and in dips. Those at the Fermi level are averaged over about 0.1 eV, so beside a steep edge they take in its tail.", "The rest of the states lies in shells that aren't named, such as most elements' outer s, or in no orbital, as between the atoms. Most metals' empty p shells aren't projected on, so their neighbours' counts and shares take in part of that weight.", "These states are calculated without spin–orbit coupling, which would split Ta 5d and W 5d."], "values": {"filled_shells": {"Ta 5d": {"electrons_per_atom": 3.9, "centre_eV": -1.91, "lower_mark_eV": -3.9, "upper_mark_eV": -0.4}, "Nb 4d": {"electrons_per_atom": 4.4, "centre_eV": -1.84, "lower_mark_eV": -3.9, "upper_mark_eV": -0.4}, "W 5d": {"electrons_per_atom": 5.0, "centre_eV": -2.01, "lower_mark_eV": -3.9, "upper_mark_eV": -0.6}}, "states_at_the_fermi_level_per_eV_per_atom": 0.97, "mean_states_per_eV_per_atom_in_ranges_from_the_fermi_level": {"−1.5 to 0 eV": 1.3, "−0.3 to 0 eV": 1.04, "0 to 0.3 eV": 0.84, "0 to 1.5 eV": 0.61}, "shares_at_the_fermi_level_percent": {"Ta 5d": 54, "Nb 4d": 25, "W 5d": 8, "the rest": 14}, "states_at_the_fermi_level_per_eV_per_atom_of_its_element": {"Ta 5d": 0.84, "Nb 4d": 0.96, "W 5d": 0.6}}, "structure": {"cell": {"a": 5.59, "b": 10.927, "c": 4.676}, "sites": [["Ta", "2a", 0, 0, 0], ["Ta", "4g", 0.1461, 0.2535, 0], ["Ta", "4h", 0.1586, 0.6128, 0.5], ["Nb", "4h", 0.157, 0.8705, 0.5], ["W", "2c", 0, 0.5, 0]], "relaxed_in": "r²SCAN", "starting_structure": "a calculated one from the Alexandria database"}, "ground_state": {"method": "r²SCAN", "program": "our DFT code", "energy_above_hull_meV_per_atom": 64, "magnetic_order": "none"}, "notes_on_the_results": {"notes": ["Within 1.5 eV of the Fermi level the density of states, per eV and atom and averaged over about 0.1 eV, is highest (1.53) at the lower end of that range. Within 1.5 eV of the Fermi level it is lowest (0.44) at +1.10 eV."]}, "run_times": {"this_property": ["Our DFT code, r²SCAN single point with density of states (16 atoms, 224 k-points, 1,008-point k-mesh for the density of states): 1.7 min on 16 vCPUs (Intel Xeon)."]}}